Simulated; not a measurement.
{"property": "migration barrier of a dopant or an impurity", "host": "LaAlO3", "host_structure": "rhombohedral", "guest": "As", "defect": "interstitial As", "charge": 3, "unpaired_electrons": 0, "choice_of_charge": "A rough first look in r²SCAN tried the charges +5, +3, +1 and −1. This one was taken as the lowest of those over part of the gap. It needn't be the stable one at a given Fermi level.", "definition": "The highest point of the lowest path that was found on which the guest can travel without end in at least one direction, counted from the defect's lowest form (a form is a relaxed local minimum), at a fixed charge and spin. As for diffusion in equilibrium, the path needn't pass through that form, though a guest that starts there has to get out of it first. The guest may take a host atom's site while that atom stays beside it (within 3.3 Å for the lowest form, unless the path has a lower one, and about 4.7 Å on the way, or 0.3 Å more in the larger cell). It leaves out the energy to form the defect, and any trapping at others.", "method": "Plane-wave PAW DFT in our DFT code, on the host's r²SCAN lattice, with the supercell fixed and all atoms free. Forms were relaxed from many starts and joined by climbing-image elastic bands, in r²SCAN at 420 eV, in 80 sites with one mean-value k-point. The search then went on from its low forms and hops in 270 sites with the Γ point. In all it took 222 relaxations and 177 bands in r²SCAN. r²SCAN's barrier is from single points on the deciding structures, at 520 eV with one mean-value k-point. This spin's search had no spin polarisation, but single points showed that the saddle that is highest as a closed shell is lower once opposite spins may part. So the path's hops were relaxed again with spin polarisation and no net moment (broken symmetry), from the highest down, until the one that sets the barrier had been. Each kept its ends fixed, and began from the triplet's moments with those on one side reversed. Such a state mixes the singlet with higher spins, and the barrier has no spin projection. The HSE06 runs that are listed aren't used. A charged cell has a uniform background, and no correction, which would nearly cancel in a barrier. There is no zero-point, thermal, spin–orbit or added dispersion term.", "known_errors": "Against measured barriers of interstitials, r²SCAN missed 13 in covalent semiconductors, mostly silicon, by 0.11 eV on average (at worst 0.75 too low); 5 of H, Li and He in TiO₂, SnO₂ and In₂O₃ by 0.42 eV on average (at worst 1.15 too low); and 10 loosely measured ones, most in nitrides, by 0.43 eV on average (at worst 1.15 too low). HSE06 did about as well. None was of a halogen or in HfO₂, ZrO₂ or Al₂O₃, and a measured barrier can include trapping or be along a harder direction. The search can miss a lower form or path. A second one, with other random starts and twice the effort, moved 3 of 97 barriers by over 0.1 eV. VASP, on the same structures, came within 0.02 eV of 18 r²SCAN barriers of closed-shell defects in hosts with a gap, on average, and 0.11 at worst. None of those checks was of a broken-symmetry barrier, which needn't be nearer the truth than the closed shell's.", "doubts": ["Some of these results are doubtful; see the notes after them."], "migration_barrier_eV": {"r2SCAN": 1.13, "HSE06": null}, "r2SCAN_barrier_is_for_travel": "at least along [1 2 -1], and perhaps in more directions, which were calculated only with closed shells", "why_null": {"HSE06": "HSE06 was run only as a closed shell, which in r²SCAN isn't the lowest electronic state at one or more of this path's saddles."}, "directions": null, "path": {"about": "Structures and energies here are r²SCAN's as relaxed, before the final single points, and energies count from form A. A letter stands for all of a form's copies by symmetry, and a hop may be taken either way. Up to five of the lowest forms are listed, with those on the path. Other atoms than those named may lie well off their sites. A hop with an expectation of S² was relaxed with spin polarisation, but for its ends, which keep the closed shell's structures, so that their energies are upper bounds. The forms and any other hops are closed shells. Apart from form A they may be too high for that reason, and so can't be ranked against the spin-polarised hops. Those that are likeliest to be are null. The record's other entries that were calculated only with closed shells, such as its directions, are null.", "forms": {"A": {"r2SCAN_energy_eV": 0.0, "is": "As between the sites. Nearest to the guest are 4 O at 1.84 to 1.89 Å."}, "B": {"r2SCAN_energy_eV": 0.39, "is": "As between the sites. Nearest to the guest are 3 O at 1.73 to 1.84 Å."}, "C": {"r2SCAN_energy_eV": 0.47, "is": "As between the sites. Nearest to the guest are 3 O at 1.73 to 1.84 Å."}, "D": {"r2SCAN_energy_eV": 0.51, "is": "As between the sites. Nearest to the guest are 3 O at 1.73 to 1.85 Å."}, "E": {"r2SCAN_energy_eV": 1.16, "is": "As 0.6 Å from a site of Al, with a displaced Al atom 2.2 Å from it. Nearest to the guest are 3 O at 1.73 to 1.74 Å."}}, "hops": [{"hop": 1, "between": ["A", "A"], "largest_moves": "As by 0.8 Å", "r2SCAN_energies_along_it_eV": [0.0, 0.15, 1.13, 0.42, 0.0], "is_the_highest": true, "its_moments_or_occupations_change_on_the_way": true, "expectation_of_S_squared_at_its_saddle": 0.79}, {"hop": 2, "between": ["A", "A"], "largest_moves": "As by 2.1 Å and La by 1.4 Å", "r2SCAN_energies_along_it_eV": null}], "a_sequence_of_hops_that_repeats": [1, 2], "at_the_highest_saddle": "Nearest to the guest are 4 O at 1.88 to 1.89 Å."}, "other_spins_with_energies_over_this_lowest_form": [{"unpaired_electrons": 2, "lowest_form_eV": {"r2SCAN_in_the_smaller_cell": 1.04}, "top_of_its_path_eV": {"r2SCAN_in_the_smaller_cell": 3.15}}], "r2SCAN_as_relaxed_by_sites_in_the_supercell_eV": {"270": 1.13}, "structures": {"about": "The cells are the host's r²SCAN ones. The atoms are those within 4.5 Å of the guest, in Å from it, as r²SCAN relaxed them. The saddle needn't lie beside the lowest form.", "space_group": "R-3c (167)", "conventional_cell_ang": [[5.368, 0.0, 0.0], [-2.684, 4.649, 0.0], [0.0, 0.0, 13.11]], "supercell_ang": [[-8.052, -4.649, 13.11], [-8.052, 4.649, -13.11], [0.0, -9.297, -13.11]], "lowest_form": ["As 0.00 0.00 0.00", "O 0.46 1.09 1.41", "O 0.32 -1.68 -0.72", "O 1.70 0.41 -0.65", "O -0.98 -0.97 1.29", "La -1.83 0.98 -1.45", "Al 1.65 2.20 0.24", "La 1.89 -1.26 1.60", "Al 1.63 -1.04 -2.02", "Al -1.13 0.56 2.50", "O 0.09 2.67 -0.87", "Al -1.12 -2.61 0.24", "O 0.22 -0.04 -2.96", "O -2.33 1.43 1.20", "O -2.48 -1.77 -0.88", "O 0.30 -3.26 1.36", "O 0.13 -0.37 3.58", "O 2.90 -1.95 -0.92", "O 3.06 1.54 1.32", "La 1.54 2.13 -3.09", "La -1.15 3.69 1.30", "O -2.53 -0.32 -3.21", "O -3.98 0.55 -0.86", "O 1.40 3.67 1.28", "O 2.79 2.94 -0.97", "La -1.16 -2.53 -3.11", "La -3.85 -0.97 1.29", "O -0.97 2.09 3.49", "O -1.29 2.26 -3.27", "O -2.67 3.08 -0.98", "O 1.38 -2.49 -3.09", "O 2.95 -0.24 -2.99", "O -2.56 -0.16 3.39", "O -1.00 -4.05 -0.87", "O -2.39 -3.32 1.35", "Al -1.12 3.79 -2.01", "La 4.32 0.55 -0.86", "La 1.61 2.13 3.56", "Al -1.12 0.56 -4.29", "Al -3.92 2.17 0.26", "O 4.21 -0.96 1.26", "O 2.85 -0.13 3.48"], "highest_saddle": ["As 0.00 0.00 0.00", "O 0.15 -1.43 -1.21", "O -0.04 1.52 1.11", "O 1.47 -0.67 0.97", "O -1.37 0.76 -1.06", "La -1.84 -1.06 1.49", "La 1.83 1.12 -1.50", "Al 1.43 -2.39 -0.03", "Al 1.43 0.85 2.25", "Al -1.37 -0.77 -2.31", "Al -1.36 2.46 -0.04", "O -0.09 -2.90 1.07", "O 0.14 3.00 -1.13", "O 0.08 -0.13 3.23", "O -2.56 -1.65 -1.08", "O -0.04 0.21 -3.32", "O 2.63 1.75 1.04", "O -2.74 1.69 1.06", "O 2.82 -1.65 -1.12", "O 1.25 -3.87 -1.08", "O -1.19 -2.25 -3.36", "O 1.24 2.32 3.31", "O 2.61 -3.12 1.14", "O 2.80 0.09 3.17", "O -2.75 -0.02 -3.23", "La 1.36 -2.31 3.29", "O -1.21 3.94 1.02", "La -1.34 -3.87 -1.12", "O -2.67 0.12 3.31", "O -2.56 3.19 -1.20", "O -4.08 -0.72 1.04", "La -1.35 2.37 3.30", "La -4.06 0.81 -1.12", "O 2.70 -0.04 -3.34", "O 4.09 0.79 -1.09", "La 1.41 -2.30 -3.37", "La 4.12 -0.73 1.06", "La -1.31 2.39 -3.35", "La 1.39 3.95 1.06", "O -1.48 -2.38 3.39", "O -2.82 -3.18 1.17", "O 1.52 2.45 -3.43", "O 2.86 3.24 -1.22"]}, "notes_on_the_results": {"doubts": ["The path was chosen, and its forms were relaxed, as closed shells. Only its highest hops were then relaxed with spin polarisation, so another path could be lower."]}, "warnings_in_any_run_including_those_set_aside": {"cutoff_below_recommended": "The cutoff of 420 eV is below the recommended 500 eV.", "neb_end_point": "The first end point is at least 0.073 eV higher than another geometry on the same side of the energy maximum, so the barrier from this end point is underestimated.", "changed_spin": "The magnetic moment of an atom or the cell changed by 0.1 Bohr magnetons between two SCF runs.", "neb_electronic_states": "The barrier may be based on energies from two different electronic states.", "changed_order": "The magnetic order differs from the initial order or from that of an earlier SCF run.", "barrier_in_doubt": "The path is highest at an end point, so it has no barrier, to the accuracy of force_tolerance.", "lost_moment": "An atom or the cell lost its initial magnetic moment."}, "run_times": ["a first look at one charge, with several r²SCAN relaxations side by side, in our DFT code (81 atoms): 97 s on 16 vCPUs (AMD EPYC).", "a stretch of the search, which is many r²SCAN relaxations and elastic bands, in our DFT code, 6 runs (81 to 271 atoms): 444 to 8,026 s each on 16 vCPUs (AMD EPYC).", "r²SCAN single point, in our DFT code, 6 runs (81 atoms): 12 to 18 s each on 16 vCPUs (AMD EPYC).", "a stretch of the search, which is many r²SCAN relaxations and elastic bands, in our DFT code (81 atoms): 6,323 s on 32 vCPUs (AMD EPYC).", "r²SCAN single point, at the higher cutoff and on the finer mesh, in our DFT code, 2 runs (271 atoms): 102 s each on 16 vCPUs (AMD EPYC).", "relaxations in r²SCAN and then in HSE06, in our DFT code (81 atoms): 85 s on 16 vCPUs (AMD EPYC).", "elastic bands in r²SCAN and then in HSE06, with their ends' relaxations, in our DFT code (81 atoms): 360 s on 16 vCPUs (AMD EPYC).", "HSE06 single point, in our DFT code (81 atoms): 46 s on 16 vCPUs (AMD EPYC).", "r²SCAN single points that test a closed shell against spin-polarised states, in our DFT code (271 atoms): 336 s on 16 vCPUs (AMD EPYC).", "r²SCAN elastic band with opposite spins free to part, with its single points, in our DFT code (271 atoms): 2,481 s on 16 vCPUs (Intel Xeon).", "r²SCAN and HSE06 single points that test a closed shell against spin-polarised states, in our DFT code, 2 runs (81 atoms): 185 to 216 s each on 16 vCPUs (AMD EPYC)."]}